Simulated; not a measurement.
{"molecule": "AlH(vinyl)", "what": "The cross section and rate for the ionisation of hydrido(vinyl)aluminium by electrons, with its polarisability, in the gas", "formula": "C2H4Al", "ligands": {"vinyl": "vinyl"}, "about": "Each species is calculated as one molecule in vacuum, in its lowest form found. Molecules are chosen to fill series, and some have never been made.", "series": ["The ions of MH(vinyl), in the gas", "The ions of Al(vinyl)X, in the gas", "The ions of AlHX, in the gas", "The ions of AlHₙ(vinyl), in the gas", "The ions of AlH₂₋ₙ(vinyl)ₙ, in the gas"], "method": {"structure": "The lowest form found of the neutral, a doublet, from starts that the learned potential OrbMol-v2 proposed. It was relaxed in ωB97X-D3(BJ), in PySCF.", "cross_section": "The binary-encounter-Bethe (BEB) model of Kim and Rudd (Phys. Rev. A 50, 3954), a formula with no fitted constant, on the binding and kinetic energies of Hartree–Fock orbitals from PySCF 2.15.1. Those are in def2-TZVP. The level with the largest share (97%) of the orbital that ωB97X-D3(BJ)'s ion lacks is moved to ωB97M-V's vertical ionisation energy, as is any that lies above that, and the others keep Hartree–Fock's energies, which are often too deep. The rates depend strongly on those levels, so they're rougher than the peak. It's the total over all the ions that a collision gives, but leaves out excitation followed by autoionisation. Orbitals of like energies are listed together. Atoms beyond Ne have that basis uncontracted, and SBKJC core potentials, after Huo and Kim (Chem. Phys. Lett. 319, 576). Ionisation from those cores is left out.", "on_G₀W₀'s_levels": "The same sum, on ωB97X-D3(BJ)'s orbitals in that basis, with their binding energies from PySCF's G₀W₀ (density-fitted, by analytic continuation), and with no level moved. Each estimates a band of the photoelectron spectrum, without spin–orbit coupling, though beyond about 20 eV a real band often breaks up into satellites. Levels that DFT puts deeper than 40 eV only keep DFT's energies, and are marked so. A level's make-up is Löwdin's, in the free atoms' orbitals. Each spin has levels of its own, which only roughly stand for the ion's multiplets.", "dipole_and_polarisability": "ωB97M-V without its VV10 term, in PySCF, with all electrons in x2c-TZVPPall and diffuse functions. The polarisability is the electronic part alone, from the dipole in small static fields."}, "checks_against_measurements": ["On 13 measured peak cross sections of main-group molecules (etchants, CO2 and halides of Si, Ga, Ge and Sn), BEB on Hartree–Fock's levels is off by a mean of 1.54 Å² (20.6%), and it misses the limits that were set beforehand (20% in values, 50% in their differences, and 85% of those with the right sign). Its mean signed error is -9.8%, and its largest is 3.71 Å². Its differences between related molecules are 38% off, and 10 of the 11 that are clearly not zero have the right sign. On those 13, BEB on G₀W₀'s levels is off by 22.7%, and misses the limits too. On 7 more (alcohols, oxides of nitrogen and C2H2), which are too few to judge, the two are off by 12.5% and 20.6%, or 16.1% and 19.5% with a rough value for SiMe4.", "The rates, and the cross sections away from the peak, aren't checked.", "On 240 measured photoelectron bands up to 20 eV, of 50 small closed-shell molecules with no metal (matched in order), G₀W₀ is off by a mean of 0.24 eV (1.6%) and at most 1.0 eV, which passes the limit of 3% that was set beforehand. On 58 measured first bands of closed shells, many with heavy atoms, G₀W₀ is off by a mean of 0.15 eV (1.3%) and at most 0.5 eV, which passes the limit of 3% that was set beforehand. Radicals' aren't checked.", "On 16 measured polarisabilities (of hydrides, halides, three metallocenes and OsO4), ωB97M-V is off by a mean of 0.31 Å³ (3.6%), which passes the limit of 6% that was set beforehand, as do its trends. It had no case like this one, so this counts as unchecked."], "vertical_ionisation_energy_eV": {"ωB97M-V": 7.31, "PBE0-D3(BJ)": 7.5, "r²SCAN-D4": 7.53, "B2GP-PLYP-D3(BJ)": 7.42, "CCSD(T)": 7.44}, "Hartree–Fock_orbitals_[binding_eV,kinetic_eV,electrons]": [[8.0, 12.4, 1, "moved to the ionisation energy"], [10.4, 24.5, 2], [11.0, 22.3, 1], [11.6, 23.1, 1], [13.2, 16.4, 1], [14.0, 17.4, 1], [15.4, 31.2, 2], [17.2, 24.3, 2], [20.9, 33.1, 2], [27.9, 40.3, 2], [305.4, 435.9, 4]], "BEB_cross_section_Å²": {"8 eV": 0.164, "10 eV": 0.631, "12 eV": 1.33, "15 eV": 2.63, "20 eV": 4.69, "30 eV": 7.27, "50 eV": 8.9, "70 eV": 8.93, "100 eV": 8.32, "200 eV": 6.22, "500 eV": 3.49, "1000 eV": 2.08}, "its_peak": {"eV": 60, "Å²": 9.01}, "BEB_rate_coefficient_for_Maxwellian_electrons_m³_per_s": {"kT = 2 eV": {"value": 7.7e-16, "with_the_methods'_highest_and_lowest_ionisation_energies": [6.8e-16, 7.7e-16]}, "kT = 3 eV": {"value": 4.1e-15, "with_the_methods'_highest_and_lowest_ionisation_energies": [3.8e-15, 4.1e-15]}, "kT = 5 eV": {"value": 2e-14, "with_the_methods'_highest_and_lowest_ionisation_energies": [1.9e-14, 2e-14]}, "kT = 10 eV": {"value": 7.9e-14, "with_the_methods'_highest_and_lowest_ionisation_energies": [7.8e-14, 7.9e-14]}}, "on_G₀W₀'s_levels": {"G₀W₀_levels_[binding_eV,kinetic_eV,electrons,make-up]": [[7.8, 13.3, 1, "55% Al 3p, 24% Al 3s"], [10.5, 26.4, 2, "95% C 2p"], [10.6, 23.2, 1, "41% C 2p, 36% H 1s"], [11.0, 23.5, 1, "40% C 2p, 38% H 1s"], [12.7, 17.0, 1, "46% H 1s, 26% Al 3s"], [13.3, 18.8, 1, "45% H 1s, 25% C 2p"], [14.3, 30.9, 2, "62% C 2p, 24% H 1s"], [16.0, 23.9, 2, "66% C 2p, 25% H 1s"], [18.9, 33.9, 2, "33% C 2s, 31% H 1s"], [24.1, 40.9, 2, "65% C 2s"], [279.5, 435.4, 4, "99% C 1s", "DFT's"]], "BEB_cross_section_Å²": {"8 eV": 0.042, "10 eV": 0.436, "12 eV": 1.14, "15 eV": 2.52, "20 eV": 4.77, "30 eV": 7.57, "50 eV": 9.3, "70 eV": 9.35, "100 eV": 8.71, "200 eV": 6.51, "500 eV": 3.65, "1000 eV": 2.17}, "its_peak": {"eV": 60, "Å²": 9.42}, "BEB_rate_coefficient_for_Maxwellian_electrons_m³_per_s": {"kT = 2 eV": 6.1e-16, "kT = 3 eV": 3.7e-15, "kT = 5 eV": 1.9e-14, "kT = 10 eV": 8.1e-14}, "agreement": "Its first level, at 7.78 eV, is 6% above ωB97M-V's vertical ionisation energy. Its peak is 5% above that on Hartree–Fock's levels, and its rate at kT = 3 eV is 11% below theirs."}, "in_ωB97M-V": {"dipole_moment_D": 0.7, "mean_polarisability_Å³": 9.94}, "atoms_in_ωB97X-D3(BJ)_Å": "Al 0.000 0.000 0.000; H 1.218 0.963 -0.403; C 1.297 -0.540 2.453; C 0.196 -0.833 1.755; H 1.498 -0.953 3.441; H 2.057 0.137 2.065; H -0.519 -1.517 2.210", "run_times": ["ωB97X-D3(BJ) relaxations of a neutral species, with its vibrations, and its single points in four functionals and with spin–orbit coupling, and its ions at that structure, its Hartree–Fock orbitals and its dipole in small fields, in PySCF (7 atoms): 323 s on 4 vCPUs (AMD EPYC).", "ωB97X-D3(BJ) single points of a neutral and its cation, with the neutral's Hartree–Fock orbitals and G0W0 levels, in PySCF (7 atoms): 31 s on 4 vCPUs (Intel Xeon)."]}